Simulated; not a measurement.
{"film": "amorphous SiBCN with 8% H", "guest": "Be", "method": "Plane-wave PAW DFT in our DFT code, at Γ, in fixed periodic cells with one added atom of the guest. Many starts were proposed by a learned potential, and r²SCAN found every structure here, with a cutoff of 330 eV, coarse grids and a held total spin. Energies are single points at those structures, with a free spin and the program's search for lower electronic states, in r²SCAN, r²SCAN+rVV10 and PBEsol at 570 eV, and in HSE06 and DD-PBE0 at 510 eV. (The cutoffs are smooth, and the program's warnings quote their upper ends, 10% higher.) Another method may prefer another site, spin or path than r²SCAN's. DD-PBE0 is PBE0 with 1/ε∞ of exact exchange, here 0.27. A full shell with a wide gap was tested for a magnetic state only in r²SCAN. There is no spin–orbit coupling, and no thermal or zero-point term. A cell's highest filled and lowest empty Kohn–Sham levels are given where they lie at the guest, shifted for its images, which can put them outside the gap.", "cells": "The film is modelled by 5 periodic cells, with no surface, which were chosen from 12 for a low energy and a wide gap. Each was built from chosen groups, with no dangling bond, by Wooten, Winer and Weaire's bond switching on our own rough springs, at a chosen 2.3 g/cm³, so its chemistry is assumed, and a deposited film has more defects. The learned potential PET-MAD-S 1.6 then relaxed each, with or without a brief anneal, and kept whichever of 20 or more local disturbances lowered it, and r²SCAN+rVV10 relaxed it to zero stress. This record uses 3 of them. Once relaxed, the first has a threefold Si, a twofold B and two threefold C, and the second a twofold N.", "check_against_measurements": "We found no measured energy of solution or charge level to check these against. Ten ions' bonds in silica, two silicate glasses and As₂Se₃ were a mean of 3.7% from those in X-ray absorption, and mostly too long, which missed our mark of 3%. The measured ions have compensating charges nearby, which these lack, and six are in a glass of another composition.", "known_errors": "Cells scatter by a median 0.14 eV, and in 10 trials another seed's first search moved the stablest energy by a mean of 0.15 eV (each about 6% of a typical one), and at worst by 0.65 eV. In cells four times as large, 9 energies at charge +1 moved by a mean of 0.02 eV (about 1%), 16 at +2 by 0.10 eV (2%), and 10 at higher charges by 0.25 eV (5%), and at worst by 0.53 eV. About a tenth of charged sites have a potential that is centred away from the guest, and can be further off. VASP's r²SCAN, at the same structures, differed from 21 energies of solution by a mean of 0.04 eV (1.5%). A search twice as hard found a site over 0.1 eV lower for 16 of 81 charges, and ended that much higher for 3. Real films have rarer and deeper sites, and other defects, than a few small cells do, and their density may differ.", "film_alone": {"atoms_in_a_cell": {"Si": 28, "B": 24, "N": 54, "C": 8, "H": 10}, "density_g_per_cm3": 2.4, "r²SCAN_permittivity_at_Γ_as_a_median_of_three_cells": {"static": 6.78, "optical": 3.76}, "gap_at_Γ_eV": {"r²SCAN": 2.57, "r²SCAN+rVV10": 2.55, "PBEsol": 2.1, "HSE06": 3.32, "DD-PBE0": 4.23}, "flaws_summed_over_these_cells": {"Si with 3 bonds": 1, "Si with 5 bonds": 1, "B with 2 bonds": 1, "N with 4 bonds": 4, "C with 3 bonds": 2, "N with 2 bonds": 1, "B with 4 bonds": 2}}, "definitions": "An energy of solution is that of moving one atom from its own crystal (hcp Be, relaxed in each semilocal method on a dense mesh), or from the vacuum, to the lowest site found in a cell. Any electrons go to or from the middle of that method's gap. A real contact sets another Fermi level, and each eV higher adds the charge × 1 eV, so a negative energy needn't mean that the metal dissolves. A charge is the whole cell's, and needn't be the guest's oxidation state. Its images are corrected by Kumagai and Oba's scheme. Charges from 0 to +2 were tried. A learned potential relaxed over 100 starts in a cell, in its voids and its bonds, and at each charge r²SCAN relaxed the lowest few and some others. The guest replaces no atom, so a slow reaction with the film could end lower. A charge has values only if r²SCAN leaves no loose electron, hole or spin in the film in at least half of the cells, though the film's own bonds may take up or give a pair of electrons. A level under 0 or over the gap lies in a band. Two of the film's atoms count as bonded up to 0.33 Å over their covalent radii's sum, unless both are Si, Ge, B or P and they share two or more N, O or C neighbours. A bond is listed as broken or made only if their distance also changes by over 0.5 Å, and a metal's contacts with metals, Si or Ge aren't listed.", "stablest_charge_at_mid-gap": {"r²SCAN": "0", "r²SCAN+rVV10": "0", "PBEsol": "0", "HSE06": "0", "DD-PBE0": "0"}, "its_mean_energy_of_solution_eV": {"from_its_crystal": {"r²SCAN": -2.58, "r²SCAN+rVV10": -2.61, "PBEsol": -2.2}, "from_the_free_atom": {"r²SCAN": -6.37, "r²SCAN+rVV10": -6.5, "PBEsol": -6.18, "HSE06": -6.15, "DD-PBE0": -6.15}}, "mean_charge_levels_over_the_valence_edge_eV": {"r²SCAN": {"+2/0": 0.56}, "r²SCAN+rVV10": {"+2/0": 0.58}, "PBEsol": {"+2/0": 0.56}, "HSE06": {"+2/0": 1.14}, "DD-PBE0": {"+2/0": 1.6}}, "methods_agree_on": {"the_stablest_charge": true, "the_sign_from_its_crystal": true, "the_sign_from_the_free_atom": true}, "by_charge": {"0": {"mean_from_its_crystal_eV": {"r²SCAN": -2.58, "r²SCAN+rVV10": -2.61, "PBEsol": -2.2}, "mean_from_the_free_atom_eV": {"r²SCAN": -6.37, "r²SCAN+rVV10": -6.5, "PBEsol": -6.18, "HSE06": -6.15, "DD-PBE0": -6.15}, "r²SCAN_lowest_sites": {"cell 1": {"from_its_crystal_eV": -2.75, "film's_bonds_changed": {"broken": {"Si–N": 4, "Si–C": 2, "B–C": 1, "N–H": 3}, "made": {"Si–N": 4, "Si–C": 2, "Si–H": 1, "B–N": 1, "N–H": 2}}, "neighbours_Å": "N 1.64, N 1.65, N 1.72", "guest's_Bader_charge_e": 1.73, "cell's_moment_μB": 0, "atoms_within_3.6_Å_of_the_guest_xyz": "N 0.80 -1.25 0.70; N -0.43 0.99 1.25; N -0.61 -0.21 -1.60; B 0.17 -1.11 -2.34; Si -0.32 -2.46 0.76; Si -2.05 1.40 0.94; H 2.11 -1.27 -1.22; Si -1.82 0.96 -1.97; N -2.73 0.68 -0.48; Si 2.15 -0.99 1.65; N 1.55 -1.48 -2.03; Si 0.61 1.53 2.55; C -2.13 -1.96 1.24; N 2.19 0.63 2.33; Si -3.23 -0.97 -0.10; N -0.88 2.41 -2.22; H -0.88 -0.73 3.29; N -0.30 -3.49 -0.62"}, "cell 2": {"from_its_crystal_eV": -2.96, "film's_bonds_changed": {"broken": {"Si–N": 2, "B–N": 1, "N–H": 1}, "made": {"Si–N": 2, "Si–B": 1, "B–N": 1, "N–H": 1}}, "neighbours_Å": "N 1.61, N 1.65, N 1.68", "guest's_Bader_charge_e": 1.72, "cell's_moment_μB": 0}, "cell 3": {"from_its_crystal_eV": -2.02, "film's_bonds_changed": {"broken": {"Si–N": 6, "Si–C": 1, "B–C": 2, "B–N": 3}, "made": {"Si–N": 5, "Si–B": 1, "B–N": 3, "B–C": 1}}, "neighbours_Å": "C 1.61, N 1.62, N 1.71", "guest's_Bader_charge_e": 1.7, "cell's_moment_μB": 0, "highest_filled_level": {"over_the_film's_valence_edge_eV": 0.48, "share_on_the_guest": 0.05}, "atoms_within_3.6_Å_of_the_guest_xyz": "C -1.60 -0.11 -0.06; N 0.93 -0.05 -1.33; N 1.24 0.68 0.97; B -1.95 0.93 -1.12; Si 1.87 1.43 -0.63; Si 1.72 -1.58 -1.08; B 0.61 1.58 1.96; B 0.14 0.14 -2.66; N -0.28 0.89 2.78; C -1.00 1.34 -2.44; Si 2.50 -0.37 1.64; Si -2.72 -0.62 1.13; N 0.87 2.68 -1.26; N 0.59 -2.91 -1.09; N 2.85 -1.39 0.23; Si 0.16 -0.66 3.40; N -0.62 -2.02 2.80; B 0.03 2.58 -2.42; C -0.32 -1.32 -3.32"}}}, "+2": {"mean_from_its_crystal_eV": {"r²SCAN+rVV10": -1.22, "PBEsol": -1.22}, "mean_from_the_free_atom_eV": {"r²SCAN": -4.94, "r²SCAN+rVV10": -5.1, "PBEsol": -5.21, "HSE06": -5.1, "DD-PBE0": -5.12}, "r²SCAN_lowest_sites": {"cell 1": {"from_its_crystal_eV": -1.06, "charge_correction_in_that_eV": 0.67, "film's_bonds_changed": {"broken": {"Si–N": 2, "Si–C": 1, "B–C": 1}, "made": {"Si–N": 2, "Si–C": 2, "B–N": 1}}, "neighbours_Å": "N 1.57, N 1.69, N 1.76", "guest's_Bader_charge_e": 1.73, "cell's_moment_μB": 0, "highest_filled_level": {"over_the_film's_valence_edge_eV": -0.98, "share_on_the_guest": 0.01}}, "cell 2": {"from_its_crystal_eV": -0.92, "charge_correction_in_that_eV": 0.95, "film's_bonds_changed": "none", "neighbours_Å": "N 1.62, N 1.67, N 1.68", "guest's_Bader_charge_e": 1.73, "cell's_moment_μB": 0}, "cell 3": {"charge_correction_in_that_eV": 0.83, "film's_bonds_changed": {"broken": {"Si–N": 5, "Si–C": 1, "B–C": 2, "B–N": 4}, "made": {"Si–N": 5, "Si–B": 1, "B–N": 3, "B–C": 1, "C–N": 1}}, "neighbours_Å": "N 1.64, N 1.66, C 1.70", "guest's_Bader_charge_e": 1.71, "cell's_moment_μB": 0, "atoms_within_3.6_Å_of_the_guest_xyz": "N 0.92 -0.30 -1.33; N 1.27 0.50 0.95; C -1.69 -0.16 -0.06; Si 1.96 1.21 -0.66; B -1.88 0.73 -1.31; B 0.70 1.45 1.94; B 0.20 -0.12 -2.73; Si 1.75 -1.80 -1.11; Si -2.06 -1.37 1.22; N -0.59 -1.82 2.16; N 0.92 2.43 -1.30; N -0.21 0.81 2.79; C -0.93 1.09 -2.56; Si 2.47 -0.61 1.58; N -2.89 0.11 1.05; N 2.94 -1.58 0.18; N 0.62 -3.14 -1.10; Si 0.20 -0.75 3.31; B 0.10 2.33 -2.48; B 0.22 -2.88 1.94"}}}}, "charges_with_no_value": {"+1": "In r²SCAN much of the spin lies in the film, away from the guest, in most or all of the cells."}, "doubts": ["Some of these results are doubtful; see the notes after them."], "notes_on_the_results": {"doubts": ["No lower charge than the stablest was tried.", "At charge 0 in cell 1, the guest binds to or undoes a flaw of the cell's own (C with 3 bonds, N with 4 bonds, Si with 3 bonds, Si with 5 bonds), which may hold some of the charge, and may be rarer in a real film.", "At charge 0 in cell 1, the film ends 2.23 eV lower in r²SCAN once the guest is taken out again, and that gain isn't counted.", "At charge 0 in cell 2, the guest binds to or undoes a flaw of the cell's own (N with 2 bonds), which may hold some of the charge, and may be rarer in a real film.", "At charge 0 in cell 3, the guest binds to or undoes a flaw of the cell's own (B with 4 bonds, N with 4 bonds), which may hold some of the charge, and may be rarer in a real film.", "At charge 0 in cell 3, the film ends 0.96 eV lower in r²SCAN once the guest is taken out again, and that gain isn't counted.", "At charge +2 in cell 1, the guest binds to or undoes a flaw of the cell's own (Si with 3 bonds), which may hold some of the charge, and may be rarer in a real film.", "At charge +2 in cell 1, a site that was lower only by the film's own settling was passed over.", "At charge +2 in cell 2, the guest binds to or undoes a flaw of the cell's own (N with 2 bonds), which may hold some of the charge, and may be rarer in a real film.", "At charge +2 in cell 3, the guest binds to or undoes a flaw of the cell's own (B with 4 bonds, N with 4 bonds), which may hold some of the charge, and may be rarer in a real film."]}, "run_times": ["the guest's starting places, by geometry alone, 3 runs: 11 to 17 s each on 4 vCPUs (AMD EPYC 9755).", "relaxations with a learned potential, and not DFT, 18 runs (125 atoms): 5 to 30 s each on one shared H100.", "relaxations at each charge, in r²SCAN at the searches' cutoff, in our DFT code, 3 runs (125 atoms): 49 to 93 s each on one H100.", "single points in r²SCAN, then r²SCAN+rVV10, then PBEsol, with the search for lower states, in our DFT code, 9 runs (124 to 125 atoms): 41 to 116 s each on 8 vCPUs (AMD EPYC, AMD EPYC 9755).", "single points in HSE06, then DD-PBE0, with the search for lower states, in our DFT code, 3 runs (124 atoms): 13 to 15 s each on one H200.", "relaxations at each charge, in r²SCAN at the searches' cutoff, in our DFT code, 3 runs (125 atoms): 40 to 264 s each on 4 vCPUs (AMD EPYC 9755).", "relaxations of the film with the guest taken out, in r²SCAN at the searches' cutoff, in our DFT code, 5 runs (124 atoms): 91 to 501 s each on 4 vCPUs (AMD EPYC 9755).", "single points in r²SCAN, with the search for lower states, in our DFT code, 5 runs (124 atoms): 44 to 286 s each on 8 vCPUs (AMD EPYC 9755).", "single points in HSE06, then DD-PBE0, with the search for lower states, in our DFT code, 6 runs (125 atoms): 15 to 19 s each on one H100.", "the free atom in r²SCAN, in our DFT code (1 atoms): 161 s on 8 vCPUs (AMD EPYC).", "the free atom in r²SCAN+rVV10, in our DFT code (1 atoms): 165 s on 8 vCPUs (AMD EPYC).", "the free atom in PBEsol, in our DFT code (1 atoms): 28 s on 8 vCPUs (AMD EPYC).", "the free atom in HSE06, in our DFT code (1 atoms): 61 s on 8 vCPUs (AMD EPYC).", "the free atom in DD-PBE0, in our DFT code (1 atoms): 50 s on 8 vCPUs (AMD EPYC 9755).", "the guest's own crystal, relaxed in r²SCAN, in our DFT code (2 atoms): 19 s on 8 vCPUs (AMD EPYC).", "the guest's own crystal, relaxed in r²SCAN+rVV10, in our DFT code (2 atoms): 23 s on 8 vCPUs (AMD EPYC).", "the guest's own crystal, relaxed in PBEsol, in our DFT code (2 atoms): 16 s on 8 vCPUs (AMD EPYC)."]}